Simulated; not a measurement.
{"formula": "MnFe14Ge", "space_group": "Cmmm", "property": "relaxed structure and formation energy", "method": {"name": "r²SCAN", "program": "dft", "known_error": "On magnetic metals in our tests, it missed measured formation enthalpies by 0.08 eV per atom and volumes by 2% on average. Its competing phases and elements may have used one too. Put on one zero, their energies agreed within 0.13 meV per atom in nine of ten, but about one magnetic run in fifty ended in another state."}, "notes": ["A learned potential took the relaxation's first steps, and DFT finished it. No distortion of lower symmetry was looked for, except any that an order of spins or orbitals brings, so the crystal may be unstable against one.", "The hull is built from a list of measured and predicted phases of these elements, in the same method. Most of those were relaxed by a learned potential and then loosely by DFT, which in a few left the potential's cell as it was.", "In our tests the cohesive energies of 22 transition metals missed by 0.4 eV per atom on average, and a compound carries its elements' errors in proportion.", "The states at the Fermi level are averaged over about 0.1 eV.", "A label such as Fe1 counts that element's sites, in the structure's order.", "The formation energy is relative to antiferromagnetic δ-Mn (lower in r²SCAN than its usual form), ferromagnetic bcc Fe and diamond Ge.", "Our list of phases has no other structure of this formula, so none was compared.", "r²SCAN puts the magnetic metals Cr, Fe and Co too low in energy beside many of their compounds, so one that has been made can seem unstable, most of all where that element is among its competing phases. In our tests, the formation energies of CoSb, Co₂P, Zr₂Co, HfCo₂, FeGe, FeSi and Cr₃Si lay about 0.1 to 0.2 eV per atom above measured ones, but those of Pt's alloys with Cr or Fe (CrPt₃, FePt, FePt₃ and Fe₃Pt) lay about as far below.", "r²SCAN can give a metal moments that are too large, or that the real one lacks, and can choose the wrong order."], "values": {"formation_energy_eV_per_atom": 0.001, "energy_above_hull_meV_per_atom": 37, "cohesive_energy_eV_per_atom": 4.53, "band_gap_eV": 0.0, "states_at_fermi_level_per_eV_per_atom": 0.64, "unenhanced_sommerfeld_coefficient_mJ_per_K2_per_mol_of_atoms": 1.51, "density_g_per_cm3": 7.92, "volume_Å3_per_atom": 11.91, "magnetic_order": "ferromagnetic", "kind_of_order_is_decided_in_this_method": true, "net_moment_μB_per_formula_unit": 39.36, "dimensions_of_bonding": 3, "is_polar": false, "nearest_neighbours_Å": {"Fe–Fe": 2.44, "Fe–Ge": 2.49, "Mn–Fe": 2.49}, "neighbours": {"Mn": "12 Fe (4 at 2.49, 4 at 2.54 and 4 at 2.85 Å) and 2 Ge at 2.89 Å", "Fe1, Fe2 and Fe4": "14 Fe (8 at 2.44 to 2.50 and 6 at 2.83 to 2.89 Å)", "Fe3": "10 Fe (4 at 2.48, 2 at 2.89 and 4 at 2.91 Å), 2 Mn at 2.49 Å and 2 Ge at 2.49 Å", "Fe5": "12 Fe (8 at 2.48 to 2.50 and 4 at 2.88 to 2.89 Å), 1 Mn at 2.85 Å and 1 Ge at 2.87 Å", "Fe6": "12 Fe (6 at 2.44 to 2.50 and 6 at 2.83 to 2.91 Å), 1 Mn at 2.54 Å and 1 Ge at 2.54 Å", "Ge": "12 Fe (4 at 2.49, 4 at 2.54 and 4 at 2.87 Å) and 2 Mn at 2.89 Å"}, "lowest_mixture_of_other_formulas": [{"formula": "Fe15Ge", "space_group": "Cmmm", "share_of_atoms": 0.75, "formation_energy_eV_per_atom": -0.034, "structure_is_by_analogy": true}, {"formula": "Fe", "share_of_atoms": 0.172}, {"formula": "Mn4Ge", "space_group": "I4/m", "share_of_atoms": 0.078, "formation_energy_eV_per_atom": -0.132, "structure_is_from": "our own calculations"}], "energy_above_that_mixture_meV_per_atom": 37}, "structure": {"cell": {"a": 5.773, "b": 8.135, "c": 8.116}, "sites": [["Mn", "2a", 0, 0, 0], ["Fe", "2c", 0.5, 0, 0.5], ["Fe", "2d", 0, 0, 0.5], ["Fe", "4e", 0.25, 0.25, 0], ["Fe", "4f", 0.25, 0.25, 0.5], ["Fe", "8n", 0, 0.2489, 0.2478], ["Fe", "8o", 0.2494, 0, 0.2573], ["Ge", "2b", 0.5, 0, 0]], "relaxed_in": "r²SCAN", "before_relaxation": {"source": "a calculated one from the Alexandria database", "space_group": "Cmmm", "cell": {"a": 5.688, "b": 8.055, "c": 8.067}, "sites": [["Mn", "2a", 0, 0, 0], ["Fe", "2c", 0.5, 0, 0.5], ["Fe", "2d", 0, 0, 0.5], ["Fe", "4e", 0.25, 0.25, 0], ["Fe", "4f", 0.25, 0.25, 0.5], ["Fe", "8n", 0, 0.2508, 0.2498], ["Fe", "8o", 0.2466, 0, 0.2533], ["Ge", "2b", 0.5, 0, 0]]}}, "notes_on_the_results": {"notes": ["The relaxed crystal is itself among the listed phases, one from Alexandria."]}, "run_times": {"relaxation_and_ground_state": ["r²SCAN single point, 29 runs (spin-polarised): from 16 s (16 atoms, 256 k-points, light settings) to 3.0 min (16 atoms, 1,152 k-points) on 4 vCPUs, summing to 25 min.", "r²SCAN single point, 2 runs (16 atoms, 256 k-points, spin-polarised, light settings): 10 s each on 16 vCPUs (AMD EPYC).", "r²SCAN single point, 2 runs (spin-polarised): 4 s (32 atoms, 128 k-points, light settings) and 5 s (16 atoms, 1,024 k-points) on one H100 GPU.", "r²SCAN relaxation (16 atoms, 240 k-points, spin-polarised, 6 steps): 5 s on one H100 GPU.", "r²SCAN relaxation, 3 runs (16 atoms, spin-polarised): from 79 s (240 k-points, 7 steps) to 95 s (216 k-points, 4 steps) on 4 vCPUs, summing to 4.5 min.", "r²SCAN single point, 3 runs (16 atoms, 256 k-points, spin-polarised, light settings): 1.7 to 6.5 min each on 4 vCPUs, summing to 10 min.", "r²SCAN single point, 3 runs (16 atoms, 256 k-points, spin-polarised, light settings): 2.2 to 5.0 min each on 16 vCPUs, summing to 12 min.", "r²SCAN single point, 2 runs (16 atoms, 256 k-points, spin-polarised, light settings): 2.4 to 3.9 min each on one H100 GPU.", "r²SCAN single point, with its SCF unconverged, 5 runs (16 atoms, 256 k-points, spin-polarised, light settings): 5.5 to 13 min each on 4 vCPUs, summing to 47 min.", "r²SCAN single point with band energies (16 atoms, 1,024 k-points, bands at 193 k-points, spin-polarised): 75 s on 16 vCPUs (AMD EPYC).", "Together these used 9.4 vCPU-hours and 6.5 min of an H100."]}}